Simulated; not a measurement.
{"formula": "YCoAl2", "space_group": "Cmmm", "property": "relaxed structure and formation energy", "method": {"name": "r²SCAN", "program": "dft", "known_error": "On magnetic metals in our tests, it missed measured formation enthalpies by 0.08 eV per atom and volumes by 2% on average. Its competing phases and elements may have used any of our builds. Put on one zero, their energies agreed within 0.13 meV per atom in nine of ten, but about one magnetic run in fifty ended in another state."}, "notes": ["A learned potential took the relaxation's first steps, and DFT finished it. No distortion of lower symmetry was looked for, except any that an order of spins or orbitals brings, so the crystal may be unstable against one.", "The hull is built from a list of measured and predicted phases of these elements, in the same method. Most of those were relaxed by a learned potential and then loosely by DFT, which in a few left the potential's cell as it was.", "In our tests the cohesive energies of 22 transition metals missed by 0.4 eV per atom on average, and a compound carries its elements' errors in proportion.", "The states at the Fermi level are averaged over about 0.1 eV.", "A label such as Al1 counts that element's sites, in the structure's order.", "The formation energy is relative to hcp Y (ferromagnetic in r²SCAN, unlike the real metal; the moments lower that metal by about 40 meV per Y atom), ferromagnetic fcc Co (lower in r²SCAN than its usual form) and fcc Al.", "r²SCAN puts the magnetic metals Cr, Fe and Co too low in energy beside many of their compounds, so one that has been made can seem unstable, most of all where that element is among its competing phases. In our tests, the formation energies of CoSb, Co₂P, Zr₂Co, HfCo₂, FeGe, FeSi and Cr₃Si lay about 0.1 to 0.2 eV per atom above measured ones, but those of Pt's alloys with Cr or Fe (CrPt₃, FePt, FePt₃ and Fe₃Pt) lay about as far below.", "r²SCAN can give a metal moments that are too large, or that the real one lacks, and can choose the wrong order."], "structure": {"cell": {"a": 4.142, "b": 18.084, "c": 3.934}, "sites": [["Y", "4i", 0, 0.3573, 0], ["Co", "4j", 0, 0.0734, 0.5], ["Al", "2a", 0, 0, 0], ["Al", "2c", 0.5, 0, 0.5], ["Al", "4j", 0, 0.2081, 0.5]], "relaxed_in": "r²SCAN", "before_relaxation": {"source": "a calculated one from the Open Quantum Materials Database", "space_group": "Cmmm", "cell": {"a": 4.185, "b": 18.213, "c": 3.877}, "sites": [["Y", "4i", 0, 0.3589, 0], ["Co", "4j", 0, 0.0752, 0.5], ["Al", "2a", 0, 0, 0], ["Al", "2c", 0.5, 0, 0.5], ["Al", "4j", 0, 0.2082, 0.5]]}}, "values": {"formation_energy_eV_per_atom": -0.439, "energy_above_hull_meV_per_atom": 69, "cohesive_energy_eV_per_atom": 4.45, "band_gap_eV": 0.0, "states_at_fermi_level_per_eV_per_atom": 0.39, "unenhanced_sommerfeld_coefficient_mJ_per_K2_per_mol_of_atoms": 0.92, "density_g_per_cm3": 4.55, "volume_Å3_per_atom": 18.42, "magnetic_order": "antiferromagnetic", "kind_of_order_is_decided_in_this_method": true, "net_moment_μB_per_formula_unit": 0.0, "dimensions_of_bonding": 3, "is_polar": false, "nearest_neighbours_Å": {"Co–Al": 2.37, "Y–Al": 3.09}, "neighbours": {"Y": "10 Al at 3.09 to 3.34 Å and 4 Co at 3.12 Å", "Co": "5 Al (2 at 2.37, 1 at 2.44 and 2 at 2.46 Å), 1 Co at 2.66 Å and 4 Y at 3.12 Å", "Al1": "4 Co at 2.37 Å, 4 Al at 2.86 Å and 4 Y at 3.31 Å", "Al2": "4 Co at 2.46 Å, 4 Al at 2.86 Å and 4 Y at 3.24 Å", "Al3": "1 Co at 2.44 Å, 2 Al at 2.57 Å and 6 Y (4 at 3.09 and 2 at 3.34 Å)"}, "shortest_distances_of_other_pairs_Å": {"Y–Y": 3.93}, "lowest_mixture_of_other_formulas": [{"formula": "CoAl", "space_group": "Pm-3m", "share_of_atoms": 0.5, "formation_energy_eV_per_atom": -0.537, "structure_is_from": "the Materials Project"}, {"formula": "YAl", "space_group": "Pbcm", "share_of_atoms": 0.5, "formation_energy_eV_per_atom": -0.479, "structure_is_by_analogy": true}], "energy_above_that_mixture_meV_per_atom": 69}, "notes_on_the_results": {"notes": ["Another structure of this formula, one from the Materials Project in space group Cmcm, lies 54 meV per atom below the crystal. That structure has a formation energy of −0.493 eV per atom and 17.7 Å³ per atom, and is listed with 8 atoms in its primitive cell. On its own mesh of k-points, that structure's gap is zero in r²SCAN. The Materials Project or the COD lists a sample in that space group."]}, "run_times": {"relaxation_and_ground_state": ["The learned potential PET-OMat, first guess at the structure, which DFT may not use (8 atoms): 10 s on 4 vCPUs (AMD EPYC).", "r²SCAN single point, 10 runs (8 atoms): from 12 s (320 k-points, light settings) to 78 s (320 k-points, spin-polarised, light settings) on 4 vCPUs (Intel Xeon), summing to 5.2 min.", "r²SCAN single point, 16 runs (16 atoms): from 7 s (192 k-points, light settings) to 45 s (192 k-points, spin-polarised, light settings) on 16 vCPUs, summing to 6.8 min.", "r²SCAN relaxation, 5 runs: from 4 s (8 atoms, 270 k-points, 4 steps) to 74 s (16 atoms, 324 k-points, spin-polarised, 4 steps) on 16 vCPUs, summing to 2.1 min.", "r²SCAN single point with band energies (16 atoms, 324 k-points, bands at 219 k-points, spin-polarised): 21 s on 16 vCPUs (AMD EPYC).", "Together these used 2.8 vCPU-hours."]}}